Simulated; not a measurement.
{"formula": "Y8Si3AsTe3", "space_group": "R-3m", "property": "orbital make-up of the electronic states", "method": {"name": "r²SCAN+rVV10, with Löwdin's projections of the states", "program": "our DFT code", "known_error": "In our tests on 61 crystals, our DFT code and VASP agreed within 0.05 eV on a centre and 1 point on a share nine times in ten, but another choice of orbitals often changes a share by 10 to 60% of itself, and typically moves a centre by 0.1 eV, or by 0.3 for an early metal's d and 0.7 for a metal's p."}, "notes": ["Our DFT code projects the states on free atoms' orbitals, made orthogonal by Löwdin's method, and our own script averages over energy, so counts and shares are approximate.", "A shell's centre is the mean energy of the middle 80% of its filled states, over all its element's atoms, and its marks are the means around their 10% and 90% points. Its count includes its share of the bonds, so a formally empty shell has one too.", "Energies are from the Fermi level, and states are counted down to −17 eV. A shell may have gaps between its marks, so its centre is a mean and needn't be a level. Weight in a distant band can pull a mark far out, and the centre too.", "Densities of states are of both spins, and are converged to about 5%, except beside narrow peaks and in dips. Those at the Fermi level are averaged over about 0.1 eV, so beside a steep edge they take in its tail.", "The rest of the states lies in shells that aren't named, such as most elements' outer s, or in no orbital, as between the atoms. Most metals' empty p shells aren't projected on, so their neighbours' counts and shares take in part of that weight.", "The d shell of Y is wide enough to take in part of the neighbours' states, so its weight in the filled states and at the Fermi level can be too high.", "These states are calculated without spin–orbit coupling, which would split Te 5p."], "values": {"filled_shells": {"Y 4d": {"electrons_per_atom": 2.0, "centre_eV": null, "lower_mark_eV": null, "upper_mark_eV": -0.5}, "Si 3p": {"electrons_per_atom": 3.3, "centre_eV": -1.7, "lower_mark_eV": -3.1, "upper_mark_eV": -1.0}, "As 4s": {"electrons_per_atom": 1.5, "centre_eV": -10.91, "lower_mark_eV": -10.9, "upper_mark_eV": -10.3}, "As 4p": {"electrons_per_atom": 4.0, "centre_eV": -2.83, "lower_mark_eV": -4.0, "upper_mark_eV": -1.9}, "Te 5s": {"electrons_per_atom": 1.6, "centre_eV": -12.15, "lower_mark_eV": -12.4, "upper_mark_eV": -11.5}, "Te 5p": {"electrons_per_atom": 4.5, "centre_eV": -3.8, "lower_mark_eV": -4.8, "upper_mark_eV": -2.4}}, "states_at_the_fermi_level_per_eV_per_atom": 0.27, "mean_states_per_eV_per_atom_in_ranges_from_the_fermi_level": {"−1.5 to 0 eV": 0.51, "−0.3 to 0 eV": 0.36, "0 to 0.3 eV": 0.36, "0 to 1.5 eV": 0.46}, "shares_at_the_fermi_level_percent": {"Y 4d": 83, "Si 3p": 8, "Te 5p": 4, "the rest": 5}, "states_at_the_fermi_level_per_eV_per_atom_of_its_element": {"Y 4d": 0.42, "Si 3p": 0.1, "As 4s": 0.003, "As 4p": 0.012, "Te 5s": 0.002, "Te 5p": 0.059}}, "structure": {"cell": {"a": 8.365, "c": 20.916}, "sites": [["Y", "6c", 0, 0, 0.2398], ["Y", "18h", 0.1633, 0.8367, 0.0925], ["Si", "9d", 0.5, 0, 0.5], ["As", "3b", 0, 0, 0.5], ["Te", "9e", 0.5, 0, 0]], "relaxed_in": "r²SCAN+rVV10", "starting_structure": "a calculated one from the Alexandria database"}, "ground_state": {"method": "r²SCAN+rVV10", "program": "our DFT code", "energy_above_hull_meV_per_atom": 84, "magnetic_order": "none"}, "notes_on_the_results": {"notes": ["Part of Y 4d lies far down, among the s bands, which pull its lower mark down to −7.2 eV, and can pull its centre too, which comes out at −2.49 eV, so neither is given as a value.", "Within 1.5 eV of the Fermi level the density of states, per eV and atom and averaged over about 0.1 eV, is highest (1.25) at −1.45 eV. It stays above half of that from −1.88 to −1.12 eV, which reaches beyond those 1.5 eV. Within 1.5 eV of the Fermi level it is lowest (0.14) at −0.65 eV."]}, "run_times": {"this_property": ["Our DFT code, r²SCAN+rVV10 single point with density of states (15 atoms, 5×5×5 k-mesh, 10×10×10 k-mesh for the density of states): 59 s on 16 vCPUs (Intel Xeon)."]}}